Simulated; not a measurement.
{"material": "amorphous SiO₂/largely crystalline HfO₂ with an oxide layer of 50% Sc and 50% V", "family": "dipole layers between amorphous silica and largely crystalline hafnia", "design": {"dopant": "Sc", "codopant": "V", "share": 50}, "added_cations_1e14_per_cm2": {"Sc": 3.63, "V": 3.63}, "method": "Learned potentials made this structure. NEP89 quenched the two films, and PET-MAD relaxed them, and then, with every mass set to 25 u, melted the middle of the stack at 5000 K, held it at 3200 K for 4.5 ps, cooled it to 1400 K in 9 ps and then to 100 K, and relaxed it. r²SCAN at 500 eV (PAW, Γ point, dipole correction) then relaxed it for up to 12 steps, towards 0.12 eV/Å. Atoms tagged 0 stayed where the potentials put them, and those tagged 2 moved as one body. The undoped stacks' and crystalline oxides' values were calculated beforehand in the DFT code, with the same PAW files. A threshold shift is the vacuum step of a blank, which is the same stack with a layer of HfO₂, less this stack's.", "check_against_measurements": "This method missed its check: for six elements, differences between mean shifts were 0.32 V off, where 0.25 was allowed and predicting no change gives 0.44. That supports a large change's direction, and not its size. The other quantities are unchecked. Measured with Sc alone, in other stacks: −0.05 V for a whole film of its oxide, with fixed charge taken out (Adachi et al., ECS Transactions 11(4), 157, 2007). No measured shift was compared for V.", "limits": "There is no silicon channel, gate metal or fixed charge, and the layer was put at the interface by hand. The potentials have no explicit long-range electrostatics. PET-MAD's energies favour large dipoles more than r²SCAN's do, so it probably exaggerates differences between layers. The slab's free faces can set its gap. The melt's height is fixed by an assumed volume for each oxide, which the added thickness mostly repeats.", "note": "This is one small glass. Its step scatters from glass to glass by 0.6 to 1.2 V, depending on the layer, so only the mean of many is a prediction. A state's shares are as the DFT code divides it among the atoms, and another division would give other shares.", "zero_of_the_shifts": "The blank only adds HfO₂ to HfO₂, which should shift nothing, yet its vacuum step lies 0.26 ± 0.05 V from that of the stack with no layer, for an unknown cause. So the zero of these shifts is unsure by about that much, and those from the blank were mostly more negative than the measured ones. This layer's mean shift is negative from the blank and positive from the stack with no layer, so the calculation doesn't show which way it moves a threshold.", "threshold_shift_of_all_cells_V": {"mean": -0.174, "standard_error": 0.071, "cells": 126, "mean_from_the_stack_with_no_layer": 0.092}, "r2SCAN": {"vacuum_step_hafnia_less_silica_eV": -1.478, "slab_gap_eV": 3.012, "highest_filled_state_shares": {"O": 0.92, "Si": 0.08, "Hf": 0.0, "V": 0.0, "Sc": 0.0}, "lowest_empty_state_shares": {"O": 0.27, "Si": 0.0, "Hf": 0.02, "V": 0.69, "Sc": 0.03}, "threshold_shift_V": -0.38, "largest_force_left_eV_per_angstrom": 0.114, "dopants": {"Sc": {"effective_coordination_number": 4.59, "oxygen_bond_angstrom": 2.038, "share_of_its_oxygens_on_Si": 0.25, "share_of_its_oxygens_on_Hf": 0.44}, "V": {"effective_coordination_number": 3.74, "oxygen_bond_angstrom": 1.7, "share_of_its_oxygens_on_Si": 0.13, "share_of_its_oxygens_on_Hf": 0.33}}, "Si_O_Si_bridges": 44, "oxygens_on_one_Si": 7, "O_O_bonds": 0}, "structure_from_the_learned_potentials": {"cell_angstrom": [10.5, 10.5, 30.0], "elements": "O O Si O Si O O O O O Si Si O O O O O O O Si O O Si O O O O O Si O O O O Si O Si O Si O O Si O O O Si O O O Si O Si Si Si Si Si O O O O O O O O O Si Si Si Si O Si O Si Hf O O O Hf Hf O O O O O O Hf Hf O O O O O O O O O O O O O O O Hf Hf O O Hf Hf O O Hf Hf O O O Hf O O Hf Hf Hf O Hf O O O O O Hf O O Hf Hf O Hf O O O O Hf Hf O O Hf Hf V V O Sc O O O V O O O V O O O Sc Sc O O O Sc O O O", "tags": "000100110111100000111011001101010000010101100100101111111100111110000000112212212121222121111221222222112111122221221122112121122211211112121112111111111111111111111111", "positions_angstrom": [[3.497, 2.172, 6.539], [4.709, 10.22, 8.866], [0.591, 2.062, 8.901], [7.408, 2.544, 9.621], [2.102, 1.363, 6.549], [1.678, 7.81, 5.441], [0.817, 2.15, 10.491], [3.628, 4.17, 12.721], [9.574, 1.588, 8.557], [8.529, 0.446, 10.752], [6.93, 4.027, 10.025], [9.524, 5.175, 11.519], [5.655, 3.932, 11.01], [1.025, 2.388, 5.884], [9.637, 4.157, 6.632], [4.038, 8.484, 6.093], [7.383, 0.137, 8.508], [5.687, 0.768, 6.699], [4.874, 8.041, 11.049], [4.62, 4.933, 11.743], [10.375, 5.878, 10.322], [10.448, 8.305, 9.174], [4.309, 1.04, 9.712], [8.112, 4.717, 10.873], [1.365, 6.654, 7.822], [8.922, 6.267, 8.253], [8.343, 7.604, 10.458], [2.358, 7.864, 10.085], [2.509, 8.99, 6.199], [9.441, 9.101, 12.392], [2.26, 10.498, 5.674], [3.638, 1.144, 11.058], [4.19, 7.248, 8.47], [8.236, 1.189, 9.376], [9.948, 6.637, 5.906], [6.011, 10.142, 7.84], [7.526, 5.428, 6.212], [3.857, 7.238, 10.064], [5.747, 3.474, 6.614], [9.866, 7.738, 18.545], [4.978, 2.168, 7.154], [9.244, 1.601, 15.732], [10.259, 3.905, 12.176], [4.911, 2.234, 8.797], [9.001, 5.64, 6.761], [9.31, 6.424, 12.561], [5.216, 6.1, 6.574], [1.629, 1.094, 8.098], [0.502, 2.441, 12.063], [0.963, 3.523, 8.261], [5.512, 7.652, 12.524], [9.519, 7.022, 9.519], [4.408, 1.162, 15.594], [2.942, 3.23, 13.83], [8.543, 7.793, 12.071], [3.794, 5.703, 10.57], [4.756, 8.411, 13.723], [1.731, 2.498, 13.071], [6.573, 4.87, 8.667], [2.074, 9.091, 7.752], [7.766, 0.367, 13.321], [7.068, 8.051, 12.649], [10.128, 1.215, 12.623], [3.992, 2.12, 14.351], [8.953, 0.164, 12.283], [6.244, 4.941, 7.06], [4.938, 7.596, 7.102], [1.471, 7.997, 8.747], [6.199, 8.6, 7.374], [1.042, 6.544, 6.223], [1.518, 5.007, 5.939], [0.704, 3.779, 6.659], [9.816, 8.979, 20.407], [2.478, 7.463, 15.003], [6.285, 6.426, 22.743], [9.785, 3.902, 22.554], [6.233, 3.642, 20.495], [8.035, 5.31, 23.036], [8.03, 9.189, 24.489], [9.903, 4.338, 15.798], [6.285, 3.901, 22.552], [6.273, 10.248, 18.957], [2.784, 6.425, 22.745], [2.946, 10.108, 18.852], [4.534, 5.311, 23.035], [1.033, 0.063, 23.021], [8.038, 6.75, 24.556], [8.013, 2.462, 20.678], [9.784, 1.182, 22.735], [1.43, 5.53, 17.214], [6.466, 4.793, 18.842], [0.786, 9.782, 17.223], [4.704, 5.087, 20.825], [4.532, 9.19, 24.493], [4.534, 6.75, 24.559], [1.114, 10.257, 20.735], [6.282, 9.153, 22.54], [4.532, 3.936, 24.504], [9.784, 6.428, 22.734], [4.532, 1.494, 24.55], [9.785, 9.156, 22.538], [6.285, 7.9, 24.126], [4.55, 6.174, 19.079], [4.534, 10.29, 20.889], [2.784, 9.151, 22.539], [7.994, 6.278, 19.076], [9.671, 3.715, 20.438], [2.767, 2.089, 18.923], [5.981, 0.851, 15.71], [1.033, 5.31, 23.034], [9.785, 7.898, 24.12], [1.035, 3.937, 24.506], [1.034, 1.494, 24.552], [2.664, 4.703, 19.158], [2.784, 7.899, 24.126], [2.783, 1.177, 22.734], [4.529, 7.753, 20.688], [4.51, 0.99, 19.248], [9.784, 2.644, 24.133], [6.284, 2.643, 24.132], [0.972, 4.918, 20.935], [1.196, 0.716, 18.786], [8.033, 3.936, 24.508], [7.969, 5.043, 20.888], [2.782, 3.901, 22.55], [8.135, 7.793, 20.485], [10.383, 7.507, 15.807], [4.532, 0.061, 23.02], [1.029, 6.749, 24.556], [6.284, 1.178, 22.737], [7.898, 1.006, 19.291], [2.529, 3.344, 20.545], [8.034, 1.494, 24.554], [2.8, 8.767, 20.394], [0.693, 2.394, 20.204], [6.215, 7.341, 18.925], [2.83, 7.278, 18.908], [1.033, 9.189, 24.492], [1.103, 6.148, 19.167], [8.034, 0.064, 23.02], [7.997, 10.272, 20.922], [0.911, 2.314, 17.194], [6.258, 8.801, 20.412], [2.784, 2.643, 24.13], [10.021, 8.664, 16.96], [3.816, 8.509, 15.242], [4.656, 7.914, 16.458], [5.805, 3.532, 17.256], [7.264, 3.678, 15.994], [5.393, 6.042, 12.627], [8.979, 2.607, 18.246], [9.825, 2.774, 16.719], [2.384, 4.139, 15.085], [9.774, 5.129, 19.019], [7.713, 5.784, 14.414], [8.2, 5.116, 15.755], [6.189, 2.24, 18.822], [4.186, 2.153, 16.912], [9.674, 0.044, 19.04], [2.68, 3.812, 17.201], [7.74, 0.293, 15.22], [4.478, 2.482, 20.685], [3.539, 10.29, 15.571], [8.0, 6.21, 17.053], [1.214, 5.966, 15.392], [8.589, 9.436, 16.485], [0.958, 7.713, 20.564], [4.383, 4.9, 17.355]]}, "structure_after_r2SCAN": {"cell_angstrom": [10.5, 10.5, 30.0], "elements": "O O Si O Si O O O O O Si Si O O O O O O O Si O O Si O O O O O Si O O O O Si O Si O Si O O Si O O O Si O O O Si O Si Si Si Si Si O O O O O O O O O Si Si Si Si O Si O Si Hf O O O Hf Hf O O O O O O Hf Hf O O O O O O O O O O O O O O O Hf Hf O O Hf Hf O O Hf Hf O O O Hf O O Hf Hf Hf O Hf O O O O O Hf O O Hf Hf O Hf O O O O Hf Hf O O Hf Hf V V O Sc O O O V O O O V O O O Sc Sc O O O Sc O O O", "tags": "000100110111100000111011001101010000010101100100101111111100111110000000112212212121222121111221222222112111122221221122112121122211211112121112111111111111111111111111", "positions_angstrom": [[3.497, 2.172, 6.539], [4.709, 10.22, 8.866], [0.591, 2.062, 8.901], [7.416, 2.55, 9.629], [2.102, 1.363, 6.549], [1.678, 7.81, 5.441], [0.76, 2.124, 10.493], [3.578, 4.172, 12.75], [9.574, 1.588, 8.557], [8.494, 0.433, 10.756], [6.908, 4.024, 10.029], [9.49, 5.182, 11.527], [5.624, 3.913, 11.003], [1.025, 2.388, 5.884], [9.637, 4.157, 6.632], [4.038, 8.484, 6.093], [7.383, 0.137, 8.508], [5.687, 0.768, 6.699], [4.906, 8.001, 11.006], [4.581, 4.9, 11.747], [10.348, 5.884, 10.335], [10.448, 8.305, 9.174], [4.318, 1.038, 9.718], [8.074, 4.733, 10.888], [1.365, 6.654, 7.822], [8.922, 6.267, 8.253], [8.337, 7.614, 10.471], [2.358, 7.854, 10.085], [2.509, 8.99, 6.199], [9.395, 9.121, 12.427], [2.26, 10.498, 5.674], [3.646, 1.146, 11.062], [4.19, 7.248, 8.47], [8.236, 1.189, 9.376], [9.948, 6.637, 5.906], [6.011, 10.142, 7.84], [7.526, 5.428, 6.212], [3.849, 7.214, 10.052], [5.747, 3.474, 6.614], [9.557, 7.429, 18.496], [4.978, 2.168, 7.154], [8.682, 1.204, 15.899], [10.235, 3.915, 12.178], [4.911, 2.234, 8.797], [9.001, 5.64, 6.761], [9.292, 6.43, 12.577], [5.216, 6.1, 6.574], [1.629, 1.094, 8.098], [0.416, 2.425, 12.05], [0.963, 3.523, 8.261], [5.498, 7.61, 12.488], [9.508, 7.031, 9.521], [4.107, 1.017, 15.518], [2.843, 3.182, 13.786], [8.527, 7.795, 12.086], [3.764, 5.686, 10.579], [4.67, 8.379, 13.636], [1.698, 2.417, 12.977], [6.573, 4.87, 8.667], [2.074, 9.091, 7.752], [7.621, 0.32, 13.306], [7.047, 8.018, 12.684], [9.987, 1.266, 12.66], [3.891, 2.076, 14.314], [8.854, 0.173, 12.309], [6.244, 4.941, 7.06], [4.938, 7.596, 7.102], [1.471, 7.997, 8.747], [6.199, 8.6, 7.374], [1.042, 6.544, 6.223], [1.518, 5.007, 5.939], [0.704, 3.779, 6.659], [9.339, 8.559, 20.393], [2.442, 7.277, 15.061], [5.768, 5.939, 22.757], [9.268, 3.416, 22.567], [5.744, 3.173, 20.513], [7.517, 4.823, 23.049], [7.513, 8.702, 24.503], [9.329, 3.894, 15.952], [5.767, 3.414, 22.565], [5.778, 9.822, 18.983], [2.267, 5.938, 22.759], [2.448, 9.702, 18.881], [4.017, 4.824, 23.049], [0.516, -0.424, 23.035], [7.52, 6.264, 24.569], [7.509, 2.006, 20.728], [9.266, 0.695, 22.749], [0.971, 5.21, 17.159], [5.963, 4.375, 18.878], [0.332, 9.558, 17.173], [4.136, 4.581, 20.846], [4.014, 8.703, 24.507], [4.017, 6.263, 24.572], [0.61, 9.817, 20.749], [5.764, 8.667, 22.554], [4.015, 3.45, 24.518], [9.267, 5.941, 22.747], [4.015, 1.008, 24.564], [9.267, 8.67, 22.552], [5.768, 7.413, 24.14], [4.02, 5.745, 19.154], [4.03, 9.819, 20.902], [2.267, 8.664, 22.553], [7.451, 5.83, 19.071], [9.178, 3.293, 20.433], [2.317, 1.687, 18.935], [5.659, 0.662, 15.747], [0.516, 4.824, 23.048], [9.267, 7.411, 24.134], [0.518, 3.45, 24.52], [0.516, 1.007, 24.566], [2.136, 4.307, 19.127], [2.267, 7.413, 24.14], [2.266, 0.69, 22.748], [4.02, 7.293, 20.73], [4.025, 0.556, 19.284], [9.267, 2.157, 24.147], [5.766, 2.156, 24.145], [0.47, 4.481, 20.938], [0.725, 0.344, 18.811], [7.515, 3.449, 24.522], [7.458, 4.584, 20.901], [2.265, 3.414, 22.564], [7.665, 7.357, 20.417], [10.164, 7.268, 15.747], [4.015, -0.426, 23.033], [0.512, 6.262, 24.569], [5.766, 0.691, 22.751], [7.401, 0.582, 19.318], [2.063, 2.952, 20.534], [7.516, 1.008, 24.568], [2.298, 8.338, 20.414], [0.222, 1.984, 20.218], [5.675, 6.912, 18.94], [2.342, 6.886, 18.912], [0.515, 8.702, 24.506], [0.592, 5.767, 19.147], [7.516, -0.423, 23.034], [7.488, 9.811, 20.925], [0.447, 1.988, 17.254], [5.758, 8.361, 20.416], [2.266, 2.156, 24.143], [9.655, 8.351, 16.922], [3.7, 8.443, 15.135], [4.659, 8.072, 16.342], [5.332, 3.202, 17.252], [6.564, 3.606, 15.816], [5.375, 6.008, 12.618], [8.488, 2.28, 18.379], [9.333, 2.39, 16.837], [2.144, 4.008, 15.029], [9.269, 4.767, 19.042], [7.658, 5.607, 14.365], [7.753, 4.844, 15.742], [5.693, 1.827, 18.821], [3.702, 1.886, 16.856], [9.182, -0.344, 19.049], [2.208, 3.502, 17.162], [7.321, -0.116, 15.145], [4.0, 2.01, 20.727], [3.217, 10.171, 15.33], [7.588, 5.933, 17.067], [1.105, 5.872, 15.375], [8.186, 9.02, 16.4], [0.464, 7.27, 20.604], [3.907, 4.578, 17.384]]}, "run_times": ["melt and quench of 2 cells with the learned potential PET-MAD, 64 runs (168 atoms): 1,994 to 5,073 s each on 4 vCPUs (AMD EPYC, Intel Xeon).", "r²SCAN relaxation, 128 runs (168 atoms): 128 to 999 s each on 16 vCPUs (AMD EPYC, Intel Xeon).", "HSE06 single point, 4 runs (168 atoms): 721 to 1,553 s each on 16 vCPUs (AMD EPYC, Intel Xeon)."]}